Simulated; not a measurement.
{"formula": "Cr5Si3", "space_group": "I4/mcm", "property": "dilute substitutional solute", "of": {"solute": "In"}, "method": {"name": "r²SCAN supercell, relaxed in a fixed cell and corrected for its strain", "program": "dft", "known_error": "In pure non-magnetic metals, plain r²SCAN missed 22 measured heats of solution by 0.13 eV on average and up to 0.5, 32 changes of volume by 0.6 Å³ and up to 3.8, with transition metals' the worst, and 18 bindings with a vacancy by 0.07 eV and up to 0.2, and all three heats at saturation were 0.3 to 0.7 eV too high; no compound was checked; no magnet was checked in this functional."}, "notes": ["One atom of In took the place of one of Si or Cr in an antiferromagnetic supercell of 64 atoms that repeats every 9.3 Å, and the atoms were relaxed in the fixed cell. Each of five unlike sites was calculated.", "An element's sites are numbered in the order in which the structure lists them.", "The remaining notes are on the crystal's structure and ground state.", "A real form can lie above another if it is made at high pressure or temperature. DFT can also misrank two forms, as r²SCAN puts rutile above anatase, and hcp Co above bcc.", "r²SCAN puts the magnetic metals Cr, Fe and Co too low in energy beside many of their compounds, so one that has been made can seem unstable, most of all where that element is among its competing phases.", "r²SCAN can give a metal moments that are too large, or that the real one lacks, and can choose the wrong order."], "caution": "The crystal's structure or ground state is in some doubt; see the notes after the results.", "structure": {"cell": {"a": 9.172, "c": 4.637}, "sites": [["Cr", "4b", 0, 0.5, 0.25], ["Cr", "16k", 0.078, 0.2262, 0], ["Si", "4a", 0, 0, 0.25], ["Si", "8h", 0.1647, 0.6647, 0]], "relaxed_in": "r²SCAN", "starting_structure": "a measured one from the Crystallography Open Database"}, "values": {"heat_of_solution_from_its_element_eV": null, "heat_of_solution_at_saturation_eV": null, "change_of_volume_Å3_per_solute_atom": null}, "ground_state": {"method": "r²SCAN", "program": "dft", "energy_above_hull_meV_per_atom": 26, "magnetic_order": "antiferromagnetic"}, "notes_on_the_results": {"notes": ["With the In on Cr2, a check fails. It changes the moments of atoms over 5.1 Å away by up to 0.5 μB, so the supercell has left the crystal's magnetic state. So the numbers below are only as calculated, and none counts as a value.", "Its heat of solution on Si2 is 2.05 eV, counted from tetragonal In (space group I4/mmm). That is for the growth of the host that favours the solute most, with a chemical potential, counted from the element at 0 K, of −0.35 eV for Si, in equilibrium with solid Cr₃Si from the Materials Project and solid CrSi₂ from the Materials Project. The heat would be 2.37 eV on Cr1, 2.58 eV on Cr2, 2.62 eV on Si1 and 2.66 eV on Cr2, in the growth that favours each. None of the compounds of In that were calculated would form first in that growth, so the heat at saturation is the same. The higher the heat at saturation, the less dissolves.", "With the In on Si2, relaxing moves the nearest atoms: 10 Cr by 0.07 to 0.19 Å outwards. The In ends 0.05 Å off the site, and as nearest neighbours has 10 Cr at 2.56 to 2.73 Å. By the cell's stress and the host's bulk modulus, each atom of In would swell the crystal by 14.3 Å³, or 117% of a mean atom's volume. For the fixed cell's strain, 0.08 eV has been taken off its energy there. For a large misfit, larger cells changed the heats by up to 0.2 eV in our three tests, and may change them by more. The In itself has next to no moment. The cell has a net moment of 0.83 μB.", "On Cr1 the In would change the volume by +15.1 Å³, and has 10 Cr at 2.46 to 2.92 Å and 4 Si at 2.59 Å. On Cr2 it would change the volume by +12.6 Å³, and has 6 Si at 2.55 to 2.78 Å and 7 Cr at 2.61 to 3.02 Å. On Si1 it would change the volume by +17.3 Å³, and has 2 Si at 2.41 Å and 8 Cr at 2.62 Å.", "No site between the atoms was calculated. Each cell was relaxed again after the In had been pushed 0.3 Å off its place, so that no symmetry could hold it. That gained no more than 0.02 eV. A lower form may still have been missed. Zero-point motion and the entropy of vibrations are left out.", "The remaining notes are on the crystal's structure and ground state.", "The crystal lies 26 meV per atom above another structure of this formula, one built by analogy with a form of Mn₅Si₃, in space group P6_3/mcm.", "In its magnetic order, a distortion strains the crystal by up to 0.6% and shifts atoms by up to 0.04 Å, which is averaged out in the structure that is given."]}, "run_times": {"this_property": ["Choice of a supercell: 3 s on 16 vCPUs (AMD EPYC).", "r²SCAN single point (16 atoms, 960 k-points, spin-polarised): 3.1 min on 16 vCPUs (AMD EPYC).", "r²SCAN single point, 7 runs (spin-polarised): from 99 s (16 atoms, 960 k-points) to 9.2 min (64 atoms, 240 k-points) on 16 vCPUs (AMD EPYC), summing to 44 min.", "r²SCAN relaxation in a fixed cell, 15 runs (64 atoms, 3×3×3 k-mesh, spin-polarised): from 75 s (5 steps) to 5.5 min (7 steps) on 16 vCPUs (AMD EPYC), summing to 47 min.", "Together these used 25 vCPU-hours.", "Its runs, timed or not, include those on the perfect crystal, but not any shared ones behind its elements' energies and its competing phases."]}}